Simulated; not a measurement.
{"formula": "SrMn2AsP", "space_group": "I4mm", "property": "Bader charges", "method": {"name": "r²SCAN, with Bader's analysis of the density", "program": "our DFT code", "known_error": "In our tests on over 100 crystals, our DFT code's and VASP's mean charges of an element differed by 0.01 e in the median, and by about 0.3 e at most, in perchlorates, where our DFT code's match a calculation with all the electrons."}, "notes": ["A Bader charge is not an oxidation state: in a salt it's usually smaller, and in an alloy it also counts how the atoms share the space.", "Our own script averages the atoms' charges, and gives any maximum of the density on a bond between two like atoms of a non-metal or metalloid to those atoms.", "The remaining notes are on the crystal's structure and ground state.", "r²SCAN can choose the wrong magnetic order, or give one to a crystal that really has none."], "caution": "The crystal's structure or ground state is in some doubt; see the notes after the results.", "values": {"mean_charges_e": {"Sr": 1.49, "Mn": 0.77, "As": -1.46, "P": -1.56}, "mean_basin_volumes_Å3": {"Sr": 19.8, "Mn": 13.2, "As": 29.8, "P": 27.7}}, "structure": {"cell": {"a": 4.025, "c": 12.824}, "sites": [["Sr", "2a", 0, 0, 0], ["Mn", "4b", 0, 0.5, 0.2427], ["As", "2a", 0, 0, 0.3618], ["P", "2a", 0, 0, 0.6361]], "relaxed_in": "r²SCAN", "starting_structure": "a calculated one from the Open Quantum Materials Database"}, "ground_state": {"method": "r²SCAN", "program": "our DFT code", "energy_above_hull_meV_per_atom": 6, "magnetic_order": "antiferromagnetic"}, "notes_on_the_results": {"notes": ["The remaining notes are on the crystal's structure and ground state.", "Without a U, the gap in r²SCAN of a compound with moments on an open d shell can be several times too narrow."]}, "run_times": {"this_property": ["Our DFT code, r²SCAN single point with Bader charges (5 atoms, 400 k-points, spin-polarised): 48 s on 4 vCPUs (AMD EPYC)."]}}